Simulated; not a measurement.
{"formula": "PbZrO3", "space_group": "Pbam", "property": "a dopant's or impurity's charge states, levels and formation energy", "of": {"defect": "interstitial Pt"}, "series": ["Guests between the atoms in PbZrO3 (Pbam)", "Pt between the atoms in different crystals"], "results": {"r²SCAN": {"method": {"name": "r²SCAN supercell at one k-point, searched from several starting structures in PBEsol, corrected for its size, and set against HSE06's band edges, with the energies of the states that are stable or nearly so from a larger supercell of 160 atoms", "program": "VASP 6.6.1 for the supercells and the alignment of the band edges, and our DFT code for the host's permittivities, gap in HSE06 and competing phases, with our own scripts for the search, the relaxations and the size correction", "known_error": "As it's run here, against 10 measured levels of interstitials (all in Si or Ge), this method was 0.08 eV off on average, or 7% of the gap (18% at worst), where guessing mid-gap is 27% off. Any that it didn't find in the gap (2) count as at its edge. That passed our mark. As it's run here, against 33 measured levels of 4d and 5d metals on a site (21 in Si or Ge), this method was 0.18 eV off on average, or 14% of the gap (35% at worst), and mostly too high, where guessing mid-gap is 26% off. Any that it didn't find in the gap (5) count as at its edge. That passed our mark. The tests of the method as it's run here weren't blind: the calculation, and our rules for which values count, were refined after results on those cases had been seen, though nothing was fitted to them. Formation energies were checked only for 8 interstitial 3d metals in Si, and were 0.43 eV (16%) from measured ones on average, and mostly too low.", "formation_energies": "They are VASP's, all lowered by 0.05 eV, which is our DFT code's difference from it on single points at a charge of 0, each with its own elements. That is because VASP's PAW files here are lighter. At a charge of +5 the shifted energy still lies about 0.15 eV above our DFT code's."}, "values": {"host_band_gap_in_HSE06_eV": 3.85, "stable_charges": [4, 3, 2, 0, -2, -4], "further_charges_may_be_stable": true, "transition_levels": [{"charges": "+4/+3", "above_valence_band_eV": 0.95, "below_conduction_band_eV": 2.91}, {"charges": "+3/+2", "above_valence_band_eV": 1.1, "below_conduction_band_eV": 2.76}, {"charges": "+2/0", "above_valence_band_eV": 1.93, "below_conduction_band_eV": 1.93}, {"charges": "0/-2", "above_valence_band_eV": 3.19, "below_conduction_band_eV": 0.67}, {"charges": "-2/-4", "above_valence_band_eV": 3.47, "below_conduction_band_eV": 0.38}], "formation_energy_with_fermi_level_at_valence_band_top_eV": {"+4": -3.38, "+3": -2.44, "+2": -1.34, "+1": 0.9, "0": 2.51, "-1": 6.18, "-2": 8.89, "-3": 12.62, "-4": 15.83}, "formation_energy_with_fermi_level_in_mid_gap_eV": 2.51, "growth_for_these_energies": {"favours_the_defect": "most", "chemical_potentials_from_elements_at_0_K_eV": {"Pt": 0.0}, "in_equilibrium_with": ["elemental Pt"]}, "unpaired_electrons": {"+4": 0, "+3": 1, "+2": 0, "0": 0, "-2": 0, "-4": 0}, "capture_of_a_carrier": {"charge_before": 1, "captures": "hole", "zero_phonon_line_eV": 2.24, "relaxation_energy_eV": 1.29, "mean_phonon_energy_meV": null, "huang_rhys_factor": null, "classical_barrier_to_nonradiative_capture_eV": null, "emission_peak_if_radiative_eV": 0.95, "emission_width_at_300_K_eV": null}}, "bader_charges": {"method": "Bader's partition of r²SCAN's density in our DFT code, on VASP's structures and spins, in units of e. They are usually much smaller than formal charges.", "by_the_cell's_charge": {"+5": {"guest": 0.84, "nearest_neighbours": [{"element": "O", "count": 4, "mean_charge": -1.19, "in_the_perfect_crystal": -1.35}]}, "+4": {"guest": 0.86, "nearest_neighbours": [{"element": "O", "count": 4, "mean_charge": -1.2, "in_the_perfect_crystal": -1.35}]}, "+3": {"guest": 0.81, "nearest_neighbours": [{"element": "O", "count": 4, "mean_charge": -1.2, "in_the_perfect_crystal": -1.35}]}, "+2": {"guest": 0.68, "nearest_neighbours": [{"element": "O", "count": 4, "mean_charge": -1.22, "in_the_perfect_crystal": -1.35}]}, "0": {"guest": -0.17, "nearest_neighbours": [{"element": "O", "count": 2, "mean_charge": -1.23, "in_the_perfect_crystal": -1.35}]}, "−2": {"guest": -0.97, "nearest_neighbours": [{"element": "Pb", "count": 2, "mean_charge": 1.22, "in_the_perfect_crystal": 1.38}, {"element": "Zr", "count": 2, "mean_charge": 2.56, "in_the_perfect_crystal": 2.67}, {"element": "O", "count": 3, "mean_charge": -1.3, "in_the_perfect_crystal": -1.35}]}, "−4": {"guest": -1.16, "nearest_neighbours": [{"element": "Pb", "count": 2, "mean_charge": 0.82, "in_the_perfect_crystal": 1.38}, {"element": "Zr", "count": 4, "mean_charge": 2.56, "in_the_perfect_crystal": 2.67}, {"element": "O", "count": 4, "mean_charge": -1.31, "in_the_perfect_crystal": -1.35}]}}}, "second_code": {"method": "Our DFT code repeated the stable states in r²SCAN as single points on VASP's structures and spins, with its own PAW files and its own energies of the elements. It then searched each for a lower electronic state, with the spin free and the atoms held. The structures, the band edges, any change in a larger supercell and any hydrogen-like estimate are taken from the first calculation, so those aren't checked.", "levels_above_valence_band": {"(+4/+3)": {"VASP_eV": 0.95, "dft_eV": 0.99, "difference_as_percent_of_the_gap": 1.0}, "(+3/+2)": {"VASP_eV": 1.1, "dft_eV": 1.13, "difference_as_percent_of_the_gap": 0.9}, "(+2/0)": {"VASP_eV": 1.93, "dft_eV": 1.95, "difference_as_percent_of_the_gap": 0.7}, "(0/−2)": {"VASP_eV": 3.19, "dft_eV": 3.2, "difference_as_percent_of_the_gap": 0.4}, "(−2/−4)": {"VASP_eV": 3.47, "dft_eV": 3.44, "difference_as_percent_of_the_gap": -1.0}}, "formation_energy_from_the_elements_in_mid_gap": {"VASP_eV": 2.56, "dft_eV": 2.51, "difference_as_percent": -1.8}, "search_by_charge": {"+5": "It found no state more than 0.05 eV lower.", "+4": "It found no state more than 0.05 eV lower.", "+3": "It found no state more than 0.05 eV lower.", "+2": "It found no state more than 0.05 eV lower.", "0": "It found no state more than 0.05 eV lower.", "−2": "It found no state more than 0.05 eV lower.", "−4": "It found no state more than 0.05 eV lower."}}, "g0w0": {"method": "Our DFT code ran G₀W₀ from r²SCAN, without spin–orbit coupling, on the host's own cell, with a k-mesh of 3×2×2, and on the defect's closed shells, with the supercell's 80 sites and one k-point. A closed shell's quasiparticle gives the level with the atoms held, and our own code corrects that for the cell's size, taking its charge as a point. VASP's energy of the relaxation that follows is added where an electron leaves, and subtracted where one arrives. A level that takes several electrons at once is the mean of its steps. These levels weren't converged in the cell's size or checked against measurements, and a d or f level can depend strongly on the functional from which G₀W₀ starts.", "host's_gap_eV": 4.21, "levels": {"(+4/+3)": {"r²SCAN's_level_as_percent_of_HSE06's_gap": 25, "G₀W₀'s_level_above_its_valence_band_eV": 0.95, "as_percent_of_its_gap": 23, "steps": [{"from_charge": 4, "to_charge": 3, "G₀W₀'s_level_with_the_atoms_held_eV": 1.68, "r²SCAN's_relaxation_energy_eV": 0.55, "change_in_a_larger_supercell_eV": -0.18}]}, "(+3/+2)": {"r²SCAN's_level_as_percent_of_HSE06's_gap": 28, "G₀W₀'s_level_above_its_valence_band_eV": 1.05, "as_percent_of_its_gap": 25, "steps": [{"from_charge": 2, "to_charge": 3, "G₀W₀'s_level_with_the_atoms_held_eV": 0.46, "r²SCAN's_relaxation_energy_eV": 0.54, "change_in_a_larger_supercell_eV": 0.04}]}, "(+2/0)": {"r²SCAN's_level_as_percent_of_HSE06's_gap": 50, "G₀W₀'s_level_above_its_valence_band_eV": 1.99, "as_percent_of_its_gap": 47, "steps": [{"from_charge": 2, "to_charge": 1, "G₀W₀'s_level_with_the_atoms_held_eV": 4.04, "r²SCAN's_relaxation_energy_eV": 1.64, "change_in_a_larger_supercell_eV": -0.03}, {"from_charge": 0, "to_charge": 1, "G₀W₀'s_level_with_the_atoms_held_eV": 0.98, "r²SCAN's_relaxation_energy_eV": 0.58, "change_in_a_larger_supercell_eV": 0.04}]}, "(0/−2)": {"r²SCAN's_level_as_percent_of_HSE06's_gap": 83, "G₀W₀'s_level_above_its_valence_band_eV": 3.35, "as_percent_of_its_gap": 80, "steps": [{"from_charge": 0, "to_charge": -1, "G₀W₀'s_level_with_the_atoms_held_eV": 4.48, "r²SCAN's_relaxation_energy_eV": 0.54, "change_in_a_larger_supercell_eV": -0.05}, {"from_charge": -2, "to_charge": -1, "G₀W₀'s_level_with_the_atoms_held_eV": 1.8, "r²SCAN's_relaxation_energy_eV": 1.06, "change_in_a_larger_supercell_eV": -0.04}]}, "(−2/−4)": {"r²SCAN's_level_as_percent_of_HSE06's_gap": 90, "G₀W₀'s_level_above_its_valence_band_eV": 3.6, "as_percent_of_its_gap": 85, "steps": [{"from_charge": -2, "to_charge": -3, "G₀W₀'s_level_with_the_atoms_held_eV": 4.39, "r²SCAN's_relaxation_energy_eV": 0.79, "change_in_a_larger_supercell_eV": 0.3}, {"from_charge": -4, "to_charge": -3, "G₀W₀'s_level_with_the_atoms_held_eV": 2.82, "r²SCAN's_relaxation_energy_eV": 0.53, "change_in_a_larger_supercell_eV": -0.05}]}}}}, "HSE06": {"method": {"name": "HSE06 supercell at one k-point, with the atoms relaxed from where r²SCAN left them after a search in PBEsol, and corrected for its size, with r²SCAN's changes of energy in a larger supercell of 160 atoms", "program": "Our DFT code, after the semilocal runs in VASP 6.6.1, with our own scripts for the search, the relaxations and the size correction", "known_error": "As it's run here, against 9 measured levels of interstitials (all in Si or Ge), this method was 0.13 eV off on average, or 12% of the gap (28% at worst), where guessing mid-gap is 26% off. Any that it didn't find in the gap (2) count as at its edge. That missed our pass mark, since it lacked over a fifth of the levels. It gave no value for 1 more. As it's run here, against 33 measured levels of 4d and 5d metals on a site (21 in Si or Ge), this method was 0.12 eV off on average, or 10% of the gap (32% at worst), and mostly too high, where guessing mid-gap is 26% off. Any that it didn't find in the gap (6) count as at its edge. That passed our mark. The tests of the method as it's run here weren't blind: the calculation, and our rules for which values count, were refined after results on those cases had been seen, though nothing was fitted to them."}, "values": {"host_band_gap_eV": 3.93, "stable_charges": null, "transition_levels": [{"charges": "+5/+4", "above_valence_band_eV": null, "below_conduction_band_eV": null}, {"charges": "+4/+3", "above_valence_band_eV": 0.73, "below_conduction_band_eV": 3.2}, {"charges": "+3/+2", "above_valence_band_eV": 1.07, "below_conduction_band_eV": 2.85}, {"charges": "+2/0", "above_valence_band_eV": 2.08, "below_conduction_band_eV": 1.85}, {"charges": "0/-2", "above_valence_band_eV": 3.34, "below_conduction_band_eV": 0.59}, {"charges": "-2/-4", "above_valence_band_eV": 3.36, "below_conduction_band_eV": 0.57}]}}, "DD-RSH-CAM": {"method": {"name": "DD-RSH-CAM supercell at one k-point, with the atoms relaxed from where r²SCAN left them after a search in PBEsol, and corrected for its size, with r²SCAN's changes of energy in a larger supercell of 160 atoms", "program": "Our DFT code, after the semilocal runs in VASP 6.6.1, with our own scripts for the search, the relaxations and the size correction", "known_error": "As it's run here, against 9 measured levels of interstitials (all in Si or Ge), this method was 0.23 eV off on average, or 20% of the gap (54% at worst), and mostly too high, where guessing mid-gap is 26% off. Any that it didn't find in the gap (2) count as at its edge. That missed our pass mark, since it lacked over a fifth of the levels. It gave no value for 1 more. As it's run here, against 31 measured levels of 4d and 5d metals on a site (21 in Si or Ge), this method was 0.17 eV off on average, or 13% of the gap (32% at worst), and mostly too high, where guessing mid-gap is 25% off. Any that it didn't find in the gap (6) count as at its edge. That passed our mark. It gave no value for 2 more. The tests of the method as it's run here weren't blind: the calculation, and our rules for which values count, were refined after results on those cases had been seen, though nothing was fitted to them."}, "values": {"stable_charges": null, "transition_levels": null}}}, "formation_energy_from_the_elements_in_mid_gap": {"about": "The guest comes from its element at 0 K, and any atom that it replaces returns to its own, so no compound limits their chemical potentials. The Fermi level is in the middle of HSE06's gap, and each method has its own lowest charge there. The elements have r²SCAN's structures and magnetic orders in each method, but for weak moments and moves worth under 0.05 eV, and any change that r²SCAN found in a larger supercell is added in each. Unless it's noted otherwise, the r²SCAN and rev-vdW-DF2 values are VASP's, shifted by our DFT code's difference from it on single points in r²SCAN. The HSE06 value comes from the same code and supercells as its levels, with no dispersion forces. The rev-vdW-DF2 value comes from single points in VASP on r²SCAN's structures and spins, at each charge within 0.5 eV of the lowest in r²SCAN. HSE06's and rev-vdW-DF2's formation energies haven't been checked against measurements.", "r²SCAN": {"program": "VASP, shifted towards our DFT code", "charge": 0, "energy_eV": 2.51}, "HSE06": {"no_value": "It isn't settled in this method."}, "rev-vdW-DF2": {"program": "VASP, shifted towards our DFT code", "charge": 0, "energy_eV": 2.43}, "agreement": {"on_the_sign": "they agree", "spread_eV": 0.08, "spread_as_percent_of_the_mean_size": 3}}, "explaining_quantities": {"about": "These are for the first supercell, and the charges that came out stable, except those whose energy is only an estimate. Each functional relaxes from the last one's structure, and stops once it's predicted to gain under 8 meV more (16 in r²SCAN, after its first step), so distances may be a few hundredths of an Å off its own minimum, or still the last one's. One k-point can split bonds that should be equal, by as much as 6% for a soft centre in a narrow gap, and so a splitting of that size doesn't show a real distortion. A guest's move off its site may be false too. Orbitals are Kohn–Sham ones at the supercell's one k-point, which misses the band edges, and count from that functional's own valence-band top with no correction for the cell's charge, so they aren't transition levels. The nearest atoms needn't all be bonded.", "host_band_edges_on_r²SCAN's_structure_with_the_mean_potentials_aligned": {"r²SCAN": {"valence_band_top_eV": 0.0, "conduction_band_bottom_eV": 3.27}, "HSE06": {"valence_band_top_eV": -0.44, "conduction_band_bottom_eV": 3.41}}, "host_static_permittivity_in_r²SCAN_principal_values": [45.6, 101.4, 156.6], "r²SCAN": {"moments_and_shares": "within VASP's atomic spheres", "by_charge": {"+5": {"is_settled": false, "nearest_atoms_Å": {"O": [2.05, 2.05, 2.07, 2.07]}, "largest_move_of_a_host_atom_Å": 0.42, "the_cell's_moment_μB": 1, "moment_on_the_guest_μB": -0.02, "highest_filled_orbital": {"eV": -0.13, "percent_on_the_guest": 3}, "lowest_empty_orbital": {"eV": 0.2, "percent_on_the_guest": 3}}, "+4": {"nearest_atoms_Å": {"O": [2.05, 2.05, 2.07, 2.07]}, "largest_move_of_a_host_atom_Å": 0.41, "the_cell's_moment_μB": 0, "highest_filled_orbital": {"eV": -0.18, "percent_on_the_guest": 2}, "lowest_empty_orbital": {"eV": 0.99, "percent_on_the_guest": 24}}, "+3": {"nearest_atoms_Å": {"O": [2.04, 2.04, 2.07, 2.08]}, "largest_move_of_a_host_atom_Å": 0.67, "the_cell's_moment_μB": 1, "moment_on_the_guest_μB": 0.28, "highest_filled_orbital": {"eV": 0.45, "percent_on_the_guest": 23}, "lowest_empty_orbital": {"eV": 0.83, "percent_on_the_guest": 29}}, "+2": {"nearest_atoms_Å": {"O": [2.04, 2.05, 2.08, 2.09]}, "largest_move_of_a_host_atom_Å": 0.72, "the_cell's_moment_μB": 0, "highest_filled_orbital": {"eV": 0.55, "percent_on_the_guest": 29}, "lowest_empty_orbital": {"eV": 3.01, "percent_on_the_guest": 55}}, "0": {"nearest_atoms_Å": {"O": [2.05, 2.05], "Pb": [2.71, 2.71]}, "largest_move_of_a_host_atom_Å": 0.41, "the_cell's_moment_μB": 0, "highest_filled_orbital": {"eV": 0.92, "percent_on_the_guest": 33}, "lowest_empty_orbital": {"eV": 3.5, "percent_on_the_guest": 11}}, "-2": {"nearest_atoms_Å": {"O": [2.44, 2.64, 2.71], "Pb": [2.64, 2.7], "Zr": [2.66, 2.67, 3.05]}, "largest_move_of_a_host_atom_Å": 0.76, "the_cell's_moment_μB": 0, "highest_filled_orbital": {"eV": 1.54, "percent_on_the_guest": 25}, "lowest_empty_orbital": {"eV": 3.43, "percent_on_the_guest": 12}}, "-4": {"nearest_atoms_Å": {"Pb": [2.59, 2.59], "O": [2.6, 2.68, 2.82, 2.94], "Zr": [2.72, 2.77, 2.84, 2.91]}, "largest_move_of_a_host_atom_Å": 1.08, "the_cell's_moment_μB": 0, "highest_filled_orbital": {"eV": 2.45}, "lowest_empty_orbital": {"eV": 3.34, "percent_on_the_guest": 10}}}}, "HSE06": {"moments_and_shares": "Hirshfeld's and Voronoi's, in our DFT code", "by_charge": {"+5": {"is_settled": false, "nearest_atoms_Å": {"O": [2.04, 2.04, 2.04, 2.04]}, "largest_move_of_a_host_atom_Å": 0.42, "the_cell's_moment_μB": 1, "moment_on_the_guest_μB": -0.03, "highest_filled_orbital": {"eV": -0.03, "percent_on_the_guest": 4}, "lowest_empty_orbital": {"eV": 0.81, "percent_on_the_guest": 4}}, "+4": {"is_settled": false, "nearest_atoms_Å": {"O": [2.04, 2.04, 2.04, 2.04]}, "largest_move_of_a_host_atom_Å": 0.41, "the_cell's_moment_μB": 0, "highest_filled_orbital": {"eV": -0.19, "percent_on_the_guest": 3}, "lowest_empty_orbital": {"eV": 1.59, "percent_on_the_guest": 22}}, "+3": {"is_settled": false, "nearest_atoms_Å": {"O": [2.03, 2.03, 2.06, 2.06]}, "largest_move_of_a_host_atom_Å": 0.68, "the_cell's_moment_μB": 1, "moment_on_the_guest_μB": 0.31, "highest_filled_orbital": {"eV": 0.55, "percent_on_the_guest": 20}, "lowest_empty_orbital": {"eV": 1.52, "percent_on_the_guest": 28}}, "+2": {"is_settled": false, "nearest_atoms_Å": {"O": [2.04, 2.04, 2.07, 2.07]}, "largest_move_of_a_host_atom_Å": 0.73, "the_cell's_moment_μB": 0, "highest_filled_orbital": {"eV": 0.67, "percent_on_the_guest": 25}, "lowest_empty_orbital": {"eV": 4.13, "percent_on_the_guest": 36}}, "0": {"is_settled": false, "nearest_atoms_Å": {"O": [2.04, 2.04], "Pb": [2.72, 2.72]}, "largest_move_of_a_host_atom_Å": 0.4, "the_cell's_moment_μB": 0, "highest_filled_orbital": {"eV": 1.16, "percent_on_the_guest": 30}, "lowest_empty_orbital": {"eV": 4.23, "percent_on_the_guest": 10}}, "-2": {"is_settled": false, "nearest_atoms_Å": {"O": [2.39, 2.62, 2.73], "Pb": [2.65, 2.7], "Zr": [2.67, 2.67]}, "largest_move_of_a_host_atom_Å": 0.76, "the_cell's_moment_μB": 0, "highest_filled_orbital": {"eV": 1.92, "percent_on_the_guest": 23}, "lowest_empty_orbital": {"eV": 4.1, "percent_on_the_guest": 11}}, "-4": {"is_settled": false, "nearest_atoms_Å": {"O": [2.56, 2.61, 2.85, 2.95], "Pb": [2.57, 2.6], "Zr": [2.71, 2.79, 2.83, 2.95]}, "largest_move_of_a_host_atom_Å": 1.05, "the_cell's_moment_μB": 0, "highest_filled_orbital": {"eV": 2.7, "percent_on_the_guest": 11}, "lowest_empty_orbital": {"eV": 4.0, "percent_on_the_guest": 9}}}}, "DD-RSH-CAM": {"moments_and_shares": "Hirshfeld's and Voronoi's, in our DFT code", "by_charge": {"+5": {"is_settled": false, "nearest_atoms_Å": {"O": [2.02, 2.02, 2.03, 2.03]}, "largest_move_of_a_host_atom_Å": 0.44, "the_cell's_moment_μB": 1, "moment_on_the_guest_μB": -0.05, "highest_filled_orbital": {"eV": -0.06, "percent_on_the_guest": 4}, "lowest_empty_orbital": {"eV": 1.4, "percent_on_the_guest": 4}}, "+4": {"is_settled": false, "nearest_atoms_Å": {"O": [2.02, 2.02, 2.03, 2.03]}, "largest_move_of_a_host_atom_Å": 0.43, "the_cell's_moment_μB": 0, "highest_filled_orbital": {"eV": -0.27, "percent_on_the_guest": 3}, "lowest_empty_orbital": {"eV": 2.18, "percent_on_the_guest": 23}}, "+3": {"is_settled": false, "nearest_atoms_Å": {"O": [2.01, 2.01, 2.04, 2.04]}, "largest_move_of_a_host_atom_Å": 0.78, "the_cell's_moment_μB": 1, "moment_on_the_guest_μB": 0.36, "highest_filled_orbital": {"eV": 0.58, "percent_on_the_guest": 20}, "lowest_empty_orbital": {"eV": 2.3, "percent_on_the_guest": 30}}, "+2": {"is_settled": false, "nearest_atoms_Å": {"O": [2.02, 2.03, 2.05, 2.06]}, "largest_move_of_a_host_atom_Å": 0.78, "the_cell's_moment_μB": 0, "highest_filled_orbital": {"eV": 0.8, "percent_on_the_guest": 27}, "lowest_empty_orbital": {"eV": 4.9, "percent_on_the_guest": 9}}, "0": {"is_settled": false, "nearest_atoms_Å": {"O": [2.03, 2.03], "Pb": [2.73, 2.73]}, "largest_move_of_a_host_atom_Å": 0.36, "the_cell's_moment_μB": 0, "highest_filled_orbital": {"eV": 1.3, "percent_on_the_guest": 32}, "lowest_empty_orbital": {"eV": 4.8, "percent_on_the_guest": 9}}, "-2": {"is_settled": false, "nearest_atoms_Å": {"O": [2.24, 2.63, 2.73], "Pb": [2.72, 2.72], "Zr": [2.72, 2.75]}, "largest_move_of_a_host_atom_Å": 0.94, "the_cell's_moment_μB": 0, "highest_filled_orbital": {"eV": 2.13, "percent_on_the_guest": 24}, "lowest_empty_orbital": {"eV": 4.65, "percent_on_the_guest": 8}}, "-4": {"is_settled": false, "nearest_atoms_Å": {"Pb": [2.56, 2.59], "O": [2.63, 2.64, 2.83, 2.88], "Zr": [2.74, 2.81, 2.82, 2.92]}, "largest_move_of_a_host_atom_Å": 0.99, "the_cell's_moment_μB": 0, "highest_filled_orbital": {"eV": 2.9, "percent_on_the_guest": 11}, "lowest_empty_orbital": {"eV": 4.59, "percent_on_the_guest": 9}}}}}, "structure": {"host": {"relaxed_in": "r²SCAN", "relaxed_by": "our DFT code", "cell": {"a": 5.916, "b": 11.826, "c": 8.22}, "sites": [["Pb", "4g", 0.2027, 0.1301, 0], ["Pb", "4h", 0.1936, 0.1242, 0.5], ["Zr", "8i", 0.2397, 0.3762, 0.2504], ["O", "4e", 0, 0, 0.2963], ["O", "4f", 0, 0.5, 0.2687], ["O", "4g", 0.1987, 0.9032, 0], ["O", "4h", 0.2235, 0.8446, 0.5], ["O", "8i", 0.0328, 0.2382, 0.2205]], "starting_structure": "a measured one from the Crystallography Open Database"}, "defect_in_r²SCAN": {"supercell_vectors_Å": [[-5.916, 0.0, 8.22], [5.916, 0.0, 8.22], [0.0, 11.826, 0.0]], "the_16_nearest_atoms_from_the_guest_by_charge_Å": {"+5, not settled": [["O", 0.0, 0.0, 2.05], ["O", 0.0, 0.0, -2.05], ["O", -1.26, -1.63, 0.0], ["O", 1.26, 1.63, 0.0], ["Pb", 2.12, -1.71, 0.0], ["Pb", -2.13, 1.71, 0.0], ["Zr", 1.52, 1.55, 2.13], ["Zr", -1.52, -1.54, 2.13], ["Zr", 1.52, 1.54, -2.13], ["Zr", -1.52, -1.54, -2.13], ["O", 2.94, -0.06, -1.56], ["O", -2.94, 0.06, 1.56], ["O", 2.94, -0.06, 1.56], ["O", -2.94, 0.06, -1.56], ["O", -0.22, -3.1, 2.37], ["O", 0.22, 3.1, 2.37]], "+4": [["O", 0.0, 0.0, 2.05], ["O", 0.0, 0.0, -2.05], ["O", -1.28, -1.62, 0.0], ["O", 1.28, 1.62, 0.0], ["Pb", -2.07, 1.71, 0.0], ["Pb", 2.07, -1.72, -0.01], ["Zr", 1.54, 1.53, 2.13], ["Zr", 1.54, 1.53, -2.13], ["Zr", -1.53, -1.54, -2.14], ["Zr", -1.53, -1.54, 2.13], ["O", -2.98, 0.0, -1.61], ["O", -2.98, 0.0, 1.61], ["O", 2.98, 0.0, 1.61], ["O", 2.98, 0.0, -1.61], ["O", 0.21, 3.09, 2.35], ["O", 0.21, 3.09, -2.35]], "+3": [["O", -1.44, 1.43, -0.14], ["O", -1.47, -1.4, 0.26], ["O", 1.4, -1.53, 0.11], ["O", 1.44, 1.48, -0.21], ["Pb", -0.28, -0.15, -2.68], ["Pb", -0.23, 0.12, 2.7], ["Zr", 2.92, -0.03, 0.02], ["Zr", -0.07, -3.07, -0.01], ["Zr", -0.13, 3.08, 0.05], ["Zr", -3.14, -0.02, 0.03], ["O", 0.09, 2.66, 2.09], ["O", -0.4, -2.75, -2.05], ["O", -2.79, -0.32, -2.06], ["O", 3.04, 0.3, 2.06], ["O", -3.05, 0.29, 2.08], ["O", 3.19, -0.34, -2.04]], "+2": [["O", -1.44, 1.43, -0.16], ["O", -1.47, -1.4, 0.25], ["O", 1.41, -1.53, 0.12], ["O", 1.44, 1.49, -0.23], ["Pb", -0.22, -0.12, -2.7], ["Pb", -0.16, 0.12, 2.71], ["Zr", 2.9, -0.03, 0.01], ["Zr", -0.07, -3.06, -0.02], ["Zr", -0.12, 3.07, 0.04], ["Zr", -3.12, -0.02, 0.01], ["O", 0.09, 2.67, 2.09], ["O", -0.38, -2.75, -2.08], ["O", -2.78, -0.31, -2.07], ["O", 3.0, 0.3, 2.05], ["O", -3.02, 0.3, 2.06], ["O", 3.15, -0.34, -2.05]], "0": [["O", 0.0, -0.01, 2.05], ["O", 0.0, 0.0, -2.05], ["Pb", 2.02, -1.79, 0.0], ["Pb", -2.04, 1.79, 0.0], ["O", 1.92, 2.07, 0.0], ["O", -1.96, -2.09, 0.0], ["Zr", -1.53, -1.5, -2.0], ["Zr", -1.53, -1.5, 2.0], ["Zr", 1.51, 1.52, -2.01], ["Zr", 1.51, 1.52, 2.01], ["O", -3.01, 0.0, -1.69], ["O", -3.01, 0.0, 1.69], ["O", 3.01, 0.02, -1.7], ["O", 3.01, 0.02, 1.7], ["O", -0.22, -3.1, -2.21], ["O", 0.17, 3.07, 2.26]], "-2": [["O", 1.66, 1.79, -0.02], ["Pb", -2.2, 1.45, -0.03], ["O", -0.18, -0.37, 2.61], ["Zr", 1.21, 1.17, 2.06], ["Zr", 1.19, 1.15, -2.09], ["Pb", 1.73, -2.07, -0.02], ["O", -0.19, -0.36, -2.68], ["Zr", -1.64, -1.67, 1.96], ["Zr", -1.64, -1.67, -2.0], ["O", -2.1, -2.35, -0.02], ["O", 2.83, -0.21, 1.74], ["O", 2.82, -0.22, -1.79], ["O", -3.16, -0.25, 1.68], ["O", -3.16, -0.24, -1.71], ["O", -0.09, 2.76, 2.33], ["O", -0.09, 2.76, -2.36]], "-4": [["Pb", -1.76, -1.89, -0.11], ["Pb", 2.0, 1.65, -0.07], ["O", -1.9, 1.77, -0.06], ["O", 0.07, -0.12, 2.68], ["Zr", -1.37, 1.31, 1.95], ["Zr", -1.35, 1.3, -2.05], ["O", 0.08, -0.11, -2.81], ["Zr", 1.45, -1.57, 1.86], ["Zr", 1.44, -1.57, -1.99], ["O", 2.04, -2.12, -0.07], ["O", -2.91, -0.14, 2.0], ["O", -2.86, -0.17, -2.13], ["O", 2.99, -0.15, 1.96], ["O", 0.19, 2.76, 2.28], ["O", 0.2, 2.76, -2.36], ["O", 2.98, -0.16, -2.09]]}}}, "notes": {"on all the methods": ["The perfect crystal gains by a distortion that a defect or a carrier set off in another calculation, so it is probably unstable at 0 K. These numbers count from the undistorted form, and a state whose cell has taken up that distortion comes out too low.", "Charges from +5 to −4 were calculated, in a supercell of 80 atoms whose images lie 10.1 Å apart. There, at one mean-value k-point, away from Γ, VASP relaxed 236 defect structures with PBEsol, and then, with r²SCAN, the best at each charge that the defect held. A relaxation stops, often at its first step in the second functional, once it is predicted to gain under 4 meV more in the first or 8 meV in the second (16 after its first step), and that gain is counted. One that runs out of steps may have up to 50 meV left. The size correction (after Kumagai and Oba) uses a static permittivity of 46 to 157 by axis. Of the structures in PBEsol, 120 began from random places, at charges of +5, +4, +3, +2, +1, 0, −1, −2, −3 and −4, and 23 of these came to no usable end. Where PBEsol left other forms near the best there, the lowest few were relaxed in r²SCAN too. Last, twelve in PBEsol began from the best structure of a nearby charge. That stage found no clearly lower state that is counted. Since the first supercell's size can decide between close structures, four more of them, at charges of +5 and −2, were relaxed in r²SCAN in a larger one too. So were three that came of relaxing a winner's structure at a nearby charge in the first supercell, at charges of −1, −3 and −4. For the charge −2 such a structure lies 0.26 eV (7% of HSE06's gap) below the earlier choice there, and 0.03 eV above it in the first supercell. It takes that one's place in both cells. A structure that was replaced didn't go on to the hybrids, in which it could be the lower.", "Only its likeliest places and some random ones were calculated, so a lower one may have been missed.", "A guest that takes a host atom's site, and leaves that atom between the others, can count as this defect too, but the search often misses such forms. The values aren't compared with those of the two as separate defects, which may cost less.", "Every value leaves out spin–orbit coupling, which in r²SCAN narrows the host's gap by 0.29 eV (9%). It is strong in the 5d shell of Pt, so any level or spin that involves that shell is less sure.", "The host was relaxed with its symmetry kept. On a coarser k-mesh that both codes took, VASP's gap with the supercell's PAW files differs from our DFT code's in HSE06 by +0.016 eV (+0.4%), and in DD-RSH-CAM by +0.048 eV (+1.1%). The conduction-band bottom is set by our DFT code's gap, so depths below it from VASP's cells would change by as much against VASP's own.", "DD-RSH-CAM's share of exact exchange comes from the electronic permittivity in r²SCAN, and wasn't made self-consistent. Fitted to the screening in the random-phase approximation on r²SCAN's bands, its inverse range is 1.36 Å⁻¹.", "The search can still miss a lower structure. In 91 settled defects of a random sample, twelve further random starting structures at each charge that they held lowered the least energy at some Fermi level by over 0.1 eV in 11, in r²SCAN's first supercell. The median of those falls was 0.4 eV (17% of the gap), and the largest 1.9 eV. Counting unstable charges too, 27 of 424 states fell by over 0.1 eV. This record's values include no such further random structures.", "To scale any error here, 0.1 eV is 2.6% of this crystal's gap in HSE06. The tests and other runs of ours that the methods' notes cite mostly used earlier builds of the programs."], "on r²SCAN": ["Aligned by the mean electrostatic potential, HSE06's valence-band top lies 0.45 eV below r²SCAN's, and its conduction-band bottom 0.14 eV above r²SCAN's, whose gap is 3.27 eV with the supercell's settings. Unless it is said below, a deep level stays put while those edges move, so its depth changes by that edge's shift.", "With r²SCAN, VASP also relaxed the states that are stable or nearly so in a larger supercell, of 160 atoms whose images lie 14.4 Å apart, and corrected them likewise. That changed their energies by +0.24 eV at +5, +0.11 eV at +4, −0.07 eV at +3, −0.03 eV at +2, −0.05 eV at +1, −0.02 eV at 0, −0.07 eV at −1, −0.11 eV at −2, +0.19 eV at −3 and +0.14 eV at −4. The results include those changes, while the structures and the relaxation that follows a capture are the first cell's. Any other charge takes the change of the nearest one that was repeated, or of that one's earlier structure where the larger cell chose another. Counting from the valence-band top, and with the structures that the larger cell chose, the first cell alone gave (+5/+4) at 0.35 eV; (+4/+2) at 1.09 eV; (+2/0) at 1.92 eV; (0/−2) at 3.24 eV; (−2/−4) at 3.34 eV. Not all of that is settled. A still larger cell might move (+5/+4), (+4/+3) and (−2/−4) by up to as much again, either way.", "The level (+2/0) takes more than one electron at once (negative U), and there the charge +1 lies 0.32 eV higher. The level (0/−2) takes more than one electron at once (negative U), and there the charge −1 lies 0.48 eV higher. The level (−2/−4) takes more than one electron at once (negative U), and there the charge −3 lies 0.27 eV higher.", "At a charge of +4, it has 4 O at 2.06 Å. At a charge of +3, with one unpaired electron and 43% of the atoms' spin on one Pt and one Pb, it has 4 O at 2.04 to 2.08 Å. At a charge of +5, with one unpaired electron and 77% of the atoms' spin on six O and two Pb, it has 4 O at 2.06 Å. At a charge of +2, it has 4 O at 2.04 to 2.09 Å, and 2 Pb atoms have moved 0.7 Å away from it. At a charge of 0, it has 2 O at 2.05 Å.", "At a charge of +1 the defect can capture a hole from the valence-band top, which frees 2.24 eV. The atoms then rearrange, by 43.7 amu^½ Å in mass-weighted distance, and give 1.29 eV to phonons, so the emission peaks at 0.95 eV. Of that relaxation, 0.25 eV is the correction for the cell's size, mostly for the ions' polarisation beyond it. The motion and its forces are only those within the cell. An atom moves by 1.5 Å or more, even to the nearest copy of the final structure. Any error in HSE06's gap passes into these energies. So this capture's relaxation probably includes a step from one well to another, which one pair of parabolas doesn't describe, and no phonon energy, Huang–Rhys factor, barrier or width is given. This capture is at the level (+2/+1), 2.24 eV above the valence-band top and 1.61 eV below the conduction-band bottom. That isn't among the levels above, since the state at a charge of +1 misses being stable by 0.32 eV where it comes nearest. In that state, with one unpaired electron and 37% of the atoms' spin on one Pt, it has 2 O at 2.05 Å. This isn't the light of a transition within Pt's own d or f shells, which wasn't calculated. The hole is taken from its band's edge, though by this method it first traps itself in this crystal, by perhaps 0.29 eV, which would lower the zero-phonon line by as much. In our tests of an earlier version of this method in GaN, emission peaks were 0.15 to 0.9 eV too low, or 4 to 26% of its gap.", "At a charge of −2 and −4 at least one starting structure didn't settle, or moved atoms too far out for this cell, and is left out. Where Pt has a partly filled d or f shell, its levels are less sure, since r²SCAN misplaces such a shell. At a charge of +5 the correction for the cell's size is 1.3 eV. It takes the charge as a point, and hasn't been tested here at so high a charge, so what rests on that state is less sure than usual. The search stops at a charge of −4, though the defect may have room for more electrons. So a level may be missing, and the formation energy too high where the Fermi level is high.", "At a charge of +5, but for the move of the valence-band top to HSE06's, holes are bound hardly more deeply than in the perfect crystal, if at all, and may lie on the host. So that charge isn't counted. Whether a charge more positive than +4 is stable isn't known, since that turns on an energy that this method can't give.", "These numbers aren't settled, and are only for information. With the Fermi level at the valence-band top, the formation energy came out at −3.61 eV at a charge of +5. Counted from the valence-band top, the runs put the level (+5/+4) at 0.23 eV.", "With the Fermi level less than 0.85 eV above the valence-band top its energy is below zero, so it would form until it had pushed the Fermi level back.", "The charge +3 is stable by only 0.07 eV, which is within this method's error, so it may not be stable at all. Its structure at a charge of −2 and −4 isn't described here, and may differ by bonds that are broken or made. In such a compound of Pb, HSE06's gap may be too wide as well as too narrow, and the levels' depths err with it. The edges' error also passes into the formation energies of charged states, and of those with a shallow or localised carrier.", "The chemical potentials rest on energies at 0 K in r²SCAN, by our DFT code, of the elements, the host and any competing phases, each relaxed within its symmetry and searched for lower magnetic states in small cells. Those phases were picked from lists of known and predicted crystals by earlier calculations and learned potentials' estimates, so one may have been missed. Unmeasured cells that seem to be only the host with a little of the guest weren't counted.", "Only the nearest neighbours are listed, so longer bonds may be left out."], "on HSE06": ["Our DFT code then relaxed the perfect cell and ten of the defect's structures in HSE06, on the same lattice. The perfect cell's atoms moved by up to 0.05 Å, which gained 0.08 eV, and the defect's structures were given the same moves beforehand. The valence-band top and the gap of 3.92 eV are HSE06's by our DFT code for the crystal's own cell, whose atoms were relaxed likewise, but on a k-mesh and with its symmetry kept. That widened the gap by 0.07 eV.", "The study in r²SCAN has these doubts. At a charge of +5, but for the move of the valence-band top to HSE06's, holes are bound hardly more deeply than in the perfect crystal, if at all, and may lie on the host. So that charge isn't counted. Whether a charge more positive than +4 is stable isn't known, since that turns on an energy that this method can't give. The hybrid started only from its structures, so a level beside a charge of +5 isn't settled here either.", "At each structure's end our DFT code searched for a lower electronic state, with the net spin free. The atoms were held in that search, so it can miss a state that is lower only once they have moved. For the states that count it found none more than 0.03 eV lower.", "With r²SCAN, VASP also relaxed the states that are stable or nearly so in a larger supercell, of 160 atoms whose images lie 14.4 Å apart, and corrected them likewise. That changed their energies by +0.24 eV at +5, +0.11 eV at +4, −0.07 eV at +3, −0.03 eV at +2, −0.05 eV at +1, −0.02 eV at 0, −0.07 eV at −1, −0.11 eV at −2, +0.19 eV at −3 and +0.14 eV at −4. HSE06 wasn't run in that cell, and its energies at those charges are given the same changes. A still larger cell might move a level by up to as much again, either way. Any other charge takes the change of the nearest one that was repeated, or of that one's earlier structure where the larger cell chose another.", "As the Fermi level rises through the gap, the defect's charge seems to go from +5 to +4, then +3, then +2, then 0, then −2, then −4. (+5/+4) isn't settled, and came out 0.05 eV above the valence-band top and 3.87 eV below the conduction-band bottom. (+4/+3) lies 0.73 eV above the valence-band top and 3.20 eV below the conduction-band bottom. (+3/+2) lies 1.07 eV above the valence-band top and 2.85 eV below the conduction-band bottom. (+2/0) lies 2.08 eV above the valence-band top and 1.85 eV below the conduction-band bottom. It takes more than one electron at once (negative U), and there the charge +1 lies 0.42 eV higher. (0/−2) lies 3.34 eV above the valence-band top and 0.59 eV below the conduction-band bottom. It takes more than one electron at once (negative U), and there the charge −1 lies 0.36 eV higher. (−2/−4) lies 3.36 eV above the valence-band top and 0.57 eV below the conduction-band bottom. It takes more than one electron at once (negative U), and there the charge −3 lies 0.12 eV higher.", "Counting from the valence-band top, the study from r²SCAN's energies, in HSE06's gap of 3.85 eV on r²SCAN's structure, has (+5/+4) at 0.23 eV; (+4/+3) at 0.95 eV; (+3/+2) at 1.10 eV; (+2/0) at 1.92 eV; (0/−2) at 3.19 eV; (−2/−4) at 3.47 eV. Not all of that study's levels are settled.", "At a charge of +4, it has 4 O at 2.04 Å. At a charge of +5, with one unpaired electron and 82% of the atoms' spin on six O and two Pb, it has 4 O at 2.04 Å. At a charge of +3, with one unpaired electron and 44% of the atoms' spin on one Pt and one Pb, it has 4 O at 2.03 to 2.06 Å. At a charge of +2, it has 4 O at 2.04 to 2.07 Å, and 2 Pb atoms have moved 0.7 Å away from it. At a charge of 0, it has 2 O at 2.04 Å.", "The defect's own relaxation in HSE06 gained 0.08 eV at +5, 0.08 eV at +4, 0.05 eV at +3, 0.04 eV at +2, 0.06 eV at +1, 0.05 eV at 0, 0.06 eV at −1, 0.06 eV at −2, 0.12 eV at −3 and 0.10 eV at −4.", "The following capture's numbers are only for information, and aren't settled, since one of its two states isn't counted as stable. At a charge of +1 the defect can capture an electron from the conduction-band bottom, which frees 2.26 eV. The atoms then move, by 2.3 amu^½ Å in mass-weighted distance, and give 0.64 eV to phonons, so the emission peaks at 1.63 eV. Of that relaxation, 0.27 eV is the correction for the cell's size, mostly for the ions' polarisation beyond it. The motion and its forces are only those within the cell. By the forces that set off that motion, the phonons' mean energy is 49 meV, and so the Huang–Rhys factor is 13. That makes the band 0.42 eV wide at half its height in the cold, and 0.48 eV at 300 K. The two states' parabolas cross 1.0 eV up, which is the classical barrier to capture without light. Any error in HSE06's gap passes into these energies. This capture is at the level (+1/0), 1.66 eV above the valence-band top and 2.26 eV below the conduction-band bottom. That isn't among the levels above, since the state at a charge of +1 misses being stable by 0.42 eV where it comes nearest. In that state, with one unpaired electron and 39% of the atoms' spin on one Pt, it has 2 O at 2.04 Å.", "At a charge of −2 and −4 at least one starting structure didn't settle, or moved atoms too far out for this cell, and is left out. Where Pt has a partly filled d or f shell, its levels are less sure, since its starting structures and spins come from semilocal functionals, and a hybrid too can misplace such a shell. That near the valence-band top, and at so high a charge, (+5/+4) may not lie in the gap at all, given the error of the correction for the cell's size. At a charge of +5 the correction for the cell's size is 0.1 eV. It takes the charge as a point, and hasn't been tested here at so high a charge, so what rests on that state is less sure than usual. The search stops at a charge of −4, though the defect may have room for more electrons. So a level may be missing where the Fermi level is high.", "In such a compound of Pb, HSE06's gap may be too wide as well as too narrow, and the levels' depths err with it.", "Only the nearest neighbours are listed, so longer bonds may be left out."], "on DD-RSH-CAM": ["Our DFT code then relaxed the perfect cell and ten of the defect's structures in DD-RSH-CAM, on the same lattice. The perfect cell's atoms moved by up to 0.17 Å, which gained 0.35 eV, and the defect's structures were given the same moves beforehand. The valence-band top and the gap of 4.42 eV are DD-RSH-CAM's by our DFT code for the crystal's own cell, whose atoms were relaxed likewise, but on a k-mesh and with its symmetry kept. That widened the gap by 0.08 eV. DD-RSH-CAM's share of exact exchange falls from 100% at short range to 18% at long range, which is the inverse of the crystal's electronic permittivity, and is half way between at 0.4 Å. Where a band edge is made of d levels whose shell isn't full, DD-RSH-CAM's gap can be far too wide: by 1 to 3 eV in the monoxides from MnO to NiO (Liu et al., 2020, J. Phys.: Condens. Matter 32, 015502). In our tests it is 0.7 eV too wide in TiO₂, whose shell is empty, and in LiCoO₂, whose cobalt has no moment, it is 6.5 eV where HSE06 gives 4.2.", "At each structure's end our DFT code searched for a lower electronic state, with the net spin free. The atoms were held in that search, so it can miss a state that is lower only once they have moved. For the states that count it found none more than 0.03 eV lower.", "With r²SCAN, VASP also relaxed the states that are stable or nearly so in a larger supercell, of 160 atoms whose images lie 14.4 Å apart, and corrected them likewise. That changed their energies by +0.24 eV at +5, +0.11 eV at +4, −0.07 eV at +3, −0.03 eV at +2, −0.05 eV at +1, −0.02 eV at 0, −0.07 eV at −1, −0.11 eV at −2, +0.19 eV at −3 and +0.14 eV at −4. DD-RSH-CAM wasn't run in that cell, and its energies at those charges are given the same changes. A still larger cell might move a level by up to as much again, either way. Any other charge takes the change of the nearest one that was repeated, or of that one's earlier structure where the larger cell chose another.", "Its levels in DD-RSH-CAM aren't settled, since the perfect crystal itself gains 0.34 eV in that hybrid, on r²SCAN's lattice, by the distortion that the defect sets off.", "Counting from the valence-band top, the study from r²SCAN's energies, in HSE06's gap of 3.9 eV, has (+5/+4) at 0.23 eV; (+4/+3) at 0.95 eV; (+3/+2) at 1.10 eV; (+2/0) at 1.92 eV; (0/−2) at 3.19 eV; (−2/−4) at 3.47 eV. That puts (+5/+4) 3.63 eV, (+4/+3) 2.91 eV, (+3/+2) 2.76 eV, (+2/0) 1.93 eV, (0/−2) 0.67 eV and (−2/−4) 0.38 eV below HSE06's conduction-band bottom. Not all of that study's levels are settled.", "These further numbers aren't settled. By DD-RSH-CAM's own states, at +5, +4, +3, +2, +1, 0, −1, −2, −3 and −4, (+5/+4) lies 0.34 eV above the valence-band top, (+4/+3) lies 0.49 eV above the valence-band top, (+3/+2) lies 1.46 eV above the valence-band top, (+2/0) lies 1.74 eV below the conduction-band bottom, (0/−2) lies 0.97 eV below the conduction-band bottom and (−2/−4) lies 0.55 eV below the conduction-band bottom."]}, "run_times": ["HSE06 single point, with a search for lower states, in our DFT code (80 atoms): 17 s on one H100.", "HSE06 relaxation, with a search for lower states, in our DFT code (80 atoms): 17 s on one H200.", "HSE06 band edges of the host in our DFT code (40 atoms): 43 s on 16 vCPUs (AMD EPYC).", "HSE06 relaxation of the host's own cell in our DFT code (40 atoms): 519 s on 8 vCPUs (Intel Xeon).", "HSE06 band edges of the host in our DFT code (40 atoms): 272 s on 8 vCPUs (Intel Xeon).", "HSE06 relaxation, with a search for lower states, in our DFT code, 10 runs (81 atoms): 732 to 3,125 s each on 8 vCPUs (AMD EPYC, Intel Xeon).", "DD-RSH-CAM single point, with a search for lower states, in our DFT code (80 atoms): 790 s on 8 vCPUs (AMD EPYC).", "DD-RSH-CAM relaxation, with a search for lower states, in our DFT code, 12 runs (80 to 81 atoms): 965 to 10,211 s each on 8 vCPUs (AMD EPYC, Intel Xeon).", "DD-RSH-CAM band edges of the host in our DFT code (40 atoms): 105 s on 16 vCPUs (AMD EPYC).", "DD-RSH-CAM relaxation of the host's own cell in our DFT code (40 atoms): 431 s on 8 vCPUs (AMD EPYC).", "DD-RSH-CAM band edges of the host in our DFT code (40 atoms): 444 s on 8 vCPUs (Intel Xeon).", "HSE06 single point, with a search for lower states, in our DFT code (81 atoms): 320 s on 8 vCPUs (AMD EPYC).", "HSE06 single point of a reference in our DFT code (1 atoms): 17 s on 8 vCPUs (AMD EPYC).", "r²SCAN single point, with a search for lower states, in our DFT code, 8 runs (80 to 81 atoms): 64 to 344 s each on 8 vCPUs (AMD EPYC, Intel Xeon).", "r²SCAN single point of a reference in our DFT code (1 atoms): 3 s on 8 vCPUs (AMD EPYC).", "G₀W₀ of the host in our DFT code (40 atoms): 116 s on 16 vCPUs (AMD EPYC).", "G₀W₀ of a doped supercell in our DFT code, 5 runs (81 atoms): 122 to 671 s each on 16 vCPUs (AMD EPYC, Intel Xeon)."]}